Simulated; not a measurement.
{"step": "CH2CN* → CHCN* + H*", "face": "HfN(100)", "about": "Part of a network of reactions for the thermal atomic layer deposition of HfN on itself. The slab was cut from the crystal at rev-vdW-DF2's lattice (a = 4.529 Å), and is 6.9 Å thick, with its lowest 50% of atoms held and Hf and N outermost. In rev-vdW-DF2 it had the lowest surface energy of 6 endings with the film's own formula, of 6 low-index faces that aren't polar, each in its smallest cell. In rev-vdW-DF2's tests of this slab with Cl, CO and an adatom, a finer k-mesh than the energies' moved an energy of adsorption by up to 0.02 eV (1.1%), a wider cell (where the site was the same) by 0.01 eV (0.6%), and more held layers by 0.07 eV (3.0%), where the percentages are of those energies' mean size. Its low work function can bring the program's warning of density in the vacuum, but 7.5 Å more vacuum moved the energies of NH₃, NH₂ and Br by at most 0.001 eV (0.1% of their binding). Vibrations are taken on a rigid slab, so by the reduced mass the stretch of a bond to one of its N, other than H's, can be a quarter or more too low.", "method": "Plane-wave PAW DFT in our DFT code. rev-vdW-DF2 made the structures and vibrations, from starts that learned potentials proposed, and r²SCAN+rVV10, optB88-vdW and RPBE are single points on those structures. optB88-vdW is close kin to rev-vdW-DF2, so their agreement shows little, and RPBE has no dispersion, so it binds large fragments too weakly. A star marks what is adsorbed. Each fragment is alone in its cell on a clean face, where a film that grows is crowded and rough. Energies are electronic, with no zero-point energy unless they say so. The slab is Hf40N40, with its lowest 40 atoms held, in a cell of 1.03 nm² by 22.5 Å, with a dipole correction. Its k-mesh is 2×2 shifted for structures and 3×3 for energies, which are extrapolated from a Gaussian smearing of 0.2 eV. Each energy had a search for lower electronic states. rev-vdW-DF2's also tested for a magnet, and the other methods have spin only where it found one. Wavenumbers are with the slab held still, so by the reduced mass the stretch of a bond to one of its atoms is too low, by up to about half where that atom is much the lighter. Reactants and products are each at their lowest found, and apart, from runs that aren't among those timed here. Atoms count as bonded within 1.22 times the sum of their covalent radii plus 0.1 Å, and hollows of different stacking aren't told apart.", "search": "The learned potential PET-MAD began 18 scans and 40 guesses with the bonds half made, and refined the lowest, which it also tried at 24 other places. Another learned potential climbed from 32 copies of the lowest tops. DFT tried 4 of the lowest paths, and a lower one may exist. Moves between sites and conformers are taken to be faster than the step. One calculator jumped between all these structures, which is the likely cause of any warning on its trajectory's energy.", "known_errors": ["Against 15 barriers of small molecules on Ru, Rh, Ir and NiAl, derived from measurements (three are those of functionals that match molecular beams, one of them RPBE), the mean absolute error was 0.41 eV (46% of the mean size) in rev-vdW-DF2, 0.50 (55%) in r²SCAN+rVV10, 0.35 (39%) in optB88-vdW and 0.16 (18%) in RPBE. On average rev-vdW-DF2 put the 7 from the gas 0.56 eV (77%) too low, the 5 splittings on the surface 0.29 eV (31%) too low and the 3 recombinations 0.28 eV (22%) too high. In rev-vdW-DF2, 29 differences between them of over 0.2 eV (0.87 on average) were 58% off, and 86% had the right sign. So rev-vdW-DF2 missed our pass mark (0.2 eV and 25%, with differences under 50% off and 85% right in sign). RPBE met it. Trends between faces are barely tested. No measured case had a halogen, a precursor or a large ligand, or was on Mo or a silicide.", "A random 162 steps were searched again on PET-MAD alone, about three times as hard and from another seed. In rev-vdW-DF2 its top was over 0.1 eV lower (about 14% of a typical barrier) in 24, and that much higher in 11. Only 10 of the lower ones were converged saddles that lead to the products, and those were at most 0.5 eV lower.", "As a test of the program alone, VASP made r²SCAN+rVV10 single points on the same structures for 1099 steps of smaller fragments without spin. Its barriers differed from our DFT code's by a mean 0.004 eV (0.6% of their mean size), and by at most 0.03."], "outcome": "The top is a saddle that was converged on DFT's forces, with a negative curvature along its mode. DFT relaxations from its two sides gave the structures before and after it. Those could stop at 0.05 eV/Å, so either may be a shelf and no true minimum.", "top_above_the_reactants_eV": {"rev-vdW-DF2": 1.27, "r²SCAN+rVV10": 1.22, "optB88-vdW": 1.21, "RPBE": 1.38, "range": "0.17 eV, 13% of their mean size (0.06 eV without RPBE)"}, "reaction_energy_eV": {"rev-vdW-DF2": 0.14, "r²SCAN+rVV10": -0.16, "optB88-vdW": 0.0, "RPBE": 0.05, "range": "0.30 eV, of values near zero (0.30 eV without RPBE)", "signs": "differ"}, "rates": {"about": "By transition-state theory, at kT/h over the highest in free energy of the top and the two sides, with no tunnelling, diffusion or count of equivalent paths. Where two fragments meet, a constant is per site, and is to be multiplied by both coverages. The adsorbate's atoms vibrate harmonically on a rigid slab, with imaginary modes and those under 50 cm⁻¹ raised to that, which understates the entropy of what is loosely bound.", "°C": [200, 300, 400], "forward": {"rev-vdW-DF2_zero_point_change_to_the_top_eV": -0.18, "rev-vdW-DF2_prefactor_over_the_top_at_300_°C_per_s": "4.2e+12", "log10_rate_constant_per_s": {"rev-vdW-DF2": [1.0, 3.1, 4.5], "r²SCAN+rVV10": [1.5, 3.5, 4.9], "optB88-vdW": [1.6, 3.6, 5.0], "RPBE": [-0.2, 2.1, 3.7], "range": [1.8, 1.5, 1.3], "range_without_RPBE": [0.6, 0.5, 0.5]}}, "backward": {"rev-vdW-DF2_zero_point_change_to_the_top_eV": -0.03, "rev-vdW-DF2_prefactor_over_the_top_at_300_°C_per_s": "5.1e+12", "log10_rate_constant_per_s": {"rev-vdW-DF2": [1.0, 3.1, 4.5], "r²SCAN+rVV10": [-1.7, 0.8, 2.6], "optB88-vdW": [0.0, 2.3, 3.8], "RPBE": [-1.2, 1.3, 3.0], "range": [2.7, 2.3, 1.9], "range_without_RPBE": [2.7, 2.3, 1.9]}}}, "in_rev-vdW-DF2": {"apart": {"CH2CN*": "C to 1 Hf; N to 1 Hf", "CHCN*": "C to 1 Hf; C to 2 Hf; N to 1 Hf", "H*": "H to 1 Hf"}, "along_the_path": {"before": {"eV_against_the_top_on_the_structures_mesh": -1.25, "parting_C1–H2_Å": 1.1, "bonded": "C to 1 Hf; N to 1 Hf"}, "top": {"eV_against_the_top_on_the_structures_mesh": 0.0, "parting_C1–H2_Å": 1.64, "bonded": "C to 1 Hf; H to 1 Hf; C to 2 Hf; N to 1 Hf"}, "after": {"eV_against_the_top_on_the_structures_mesh": -0.98, "parting_C1–H2_Å": 3.57, "bonded": "C to 1 Hf; H to 1 Hf; C to 2 Hf; N to 1 Hf"}}, "at_the_top": {"bonds_to_the_slab_Å": {"C1–Hf(s)": [2.34], "H2–Hf(s)": [2.08], "C4–Hf(s)": [2.84, 2.85], "N5–Hf(s)": [2.17]}, "own_bonds_Å": {"C1–H3": 1.09, "C1–C4": 1.35, "C4–N5": 1.22}, "bader_charge_e": -1.3, "bader_charges_e": {"C1": -0.29, "H2": -0.33, "H3": 0.07, "C4": 0.62, "N5": -1.37}, "work_function_eV": {"clean": 2.87, "with_it": 3.57}, "d_band_centre_of_the_bonded_atoms_when_clean_eV": 1.44, "largest_move_of_a_slab_atom_Å": 0.21, "wavenumbers_cm-1": "1114i 128 150 209 331 376 448 578 601 750 934 1107 1177 1884 3109", "structure_Å": "C1 0.00 0.00 2.20; H2 -1.56 -0.46 2.00; H3 -0.19 0.70 3.02; C4 0.77 -1.10 2.35; N5 1.30 -2.18 2.17; Hf(s) 0.68 0.53 0.03; Hf(s) -2.31 -0.49 0.05; Hf(s) 1.71 -2.53 0.07"}}, "run_times": ["a search for a fragment's poses with the learned potential PET-MAD (85 atoms): 316 s on 16 vCPUs (AMD EPYC).", "a search for a step's saddles with the learned potential PET-MAD (85 atoms): 516 s on 16 vCPUs (AMD EPYC).", "rev-vdW-DF2 search for a saddle and its ends in our DFT code, with the learned potential PET-MAD choosing the steps, 2 runs (85 atoms): 945 to 1,113 s each on 16 vCPUs (AMD EPYC, Intel Xeon).", "rev-vdW-DF2 relaxation of a slab in our DFT code (80 atoms): 41 s on 16 vCPUs (AMD EPYC).", "rev-vdW-DF2 single point on a slab in our DFT code, with a search for lower electronic states, 3 runs (80 to 85 atoms): 29 to 709 s each on 16 vCPUs (AMD EPYC).", "r²SCAN+rVV10 single point on a slab in our DFT code, with a search for lower electronic states, 2 runs (80 to 85 atoms): 189 to 399 s each on 16 vCPUs (AMD EPYC, Intel Xeon).", "optB88-vdW single point on a slab in our DFT code, with a search for lower electronic states, 2 runs (80 to 85 atoms): 77 to 164 s each on 16 vCPUs (AMD EPYC, Intel Xeon).", "RPBE single point on a slab in our DFT code, with a search for lower electronic states, 2 runs (80 to 85 atoms): 51 to 77 s each on 16 vCPUs (AMD EPYC, Intel Xeon).", "searches for saddles and their ends with a learned potential, and not DFT (85 atoms): 13 s on one shared H100.", "rev-vdW-DF2 force constants of an adsorbate by finite differences in our DFT code (85 atoms): 463 s on 16 vCPUs (AMD EPYC)."]}